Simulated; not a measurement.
{"formula": "Ba2CdTe3", "space_group": "Pnma", "property": "effective masses", "method": {"name": "r²SCAN+rVV10 without spin–orbit coupling or phonons, as the bare bands' conductivity masses, averaged over each edge's carriers at 300 K", "program": "The DFT code and BoltzTraP2 26.3.1", "known_error": "In our tests against HSE06 with spin–orbit coupling, r²SCAN's mean masses were 8% off for the electrons of 12 semiconductors and 13% off for the holes of nine, which were mostly too light."}, "notes": ["A carrier's mass is the harmonic mean over directions.", "The distance to the next band is the least at one k-point, among the states within 0.1 eV of the edge.", "Spin–orbit coupling on its heavy atoms can change the masses markedly.", "The remaining notes are on the crystal's structure and ground state.", "The gap in r²SCAN+rVV10 is typically 20 to 30% too narrow, by our tests.", "With spin–orbit coupling a gap in r²SCAN+rVV10 is usually too narrow, so it needn't be nearer the real one than the gap without."], "caution": "The crystal's structure or ground state is in some doubt; see the notes after the results.", "structure": {"cell": {"a": 9.846, "b": 4.761, "c": 19.136}, "sites": [["Ba", "4c", 0.0734, 0.25, 0.2133], ["Ba", "4c", 0.2463, 0.25, 0.9616], ["Cd", "4c", 0.1301, 0.25, 0.6357], ["Te", "4c", 0.0115, 0.25, 0.403], ["Te", "4c", 0.1936, 0.25, 0.7794], ["Te", "4c", 0.3872, 0.25, 0.5714]], "relaxed_in": "r²SCAN+rVV10", "starting_structure": "a measured one from the Crystallography Open Database"}, "values": {"electron_mass_mₑ": 0.44, "electron_masses_by_direction_mₑ": {"along b": 0.24, "along a": 0.52, "along c": 1.4}, "electron_density_of_states_mass_mₑ": 0.54, "effective_density_of_conduction_states_at_300_K_per_cm3": 9.9e+18, "conduction_bottom_at": "Γ", "distance_to_the_next_conduction_band_eV": 0.0, "hole_mass_mₑ": 0.94, "hole_masses_by_direction_mₑ": {"along c": 0.63, "along a": 0.89, "along b": 2.1}, "hole_density_of_states_mass_mₑ": 1.1, "effective_density_of_valence_states_at_300_K_per_cm3": 2.7e+19, "valence_top_at": "Γ", "distance_to_the_next_valence_band_eV": 0.0}, "ground_state": {"method": "r²SCAN+rVV10", "program": "dft", "energy_above_hull_meV_per_atom": 0, "magnetic_order": "none"}, "notes_on_the_results": {"notes": ["The remaining notes are on the crystal's structure and ground state.", "The ground state's band edges weren't searched for again with spin–orbit coupling, so its gap with that may be too wide."]}, "run_times": {"this_property": ["r²SCAN+rVV10 single point with band energies, 6 runs (24 atoms, 12 k-points): from 18 s (bands at 22 k-points) to 2.3 min (bands at 320 k-points) on 16 vCPUs (AMD EPYC), summing to 8.9 min.", "BoltzTraP2, band interpolation and Boltzmann transport (24 atoms, 14 bands, 475 irreducible k-points): 7 s on 4 vCPUs (Intel Xeon).", "Together these used 2.4 vCPU-hours."]}}